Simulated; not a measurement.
{"formula": "C12H14N4O8P2", "space_group": "P-1", "property": "orbital make-up of the electronic states", "method": {"name": "r²SCAN+rVV10, with Löwdin's projections of the states", "program": "our DFT code", "known_error": "In our tests on 61 crystals, our DFT code and VASP agreed within 0.05 eV on a centre and 1 point on a share nine times in ten, but another choice of orbitals often changes a share by 10 to 60% of itself, and typically moves a centre by 0.1 eV, or by 0.3 for an early metal's d and 0.7 for a metal's p."}, "notes": ["Our DFT code projects the states on free atoms' orbitals, made orthogonal by Löwdin's method, and our own script averages over energy, so counts and shares are approximate.", "A shell's centre is the mean energy of the middle 80% of its filled states, over all its element's atoms, and its marks are the means around their 10% and 90% points. Its count includes its share of the bonds, so a formally empty shell has one too.", "What a shell has below the lowest energy that is counted, as in the 2s bands of N, O and F, is left out, so its count can be short.", "Energies are from the valence-band top, and states are counted down to −12 eV. A shell may have gaps between its marks, so its centre is a mean and needn't be a level. Weight in a distant band can pull a mark far out, and the centre too.", "The shares of the highest filled and the lowest empty state are means over any states that are degenerate with them. Those within 0.3 eV can differ, since a flatter band nearby can outweigh that state.", "The rest of the states lies in shells that aren't named, such as most elements' outer s, or in no orbital, as between the atoms.", "The remaining notes are on the crystal's structure and ground state.", "In a crystal of molecules, the gap in r²SCAN+rVV10 was typically 35 to 45% narrower than by G₀W₀ in our tests."], "structure": {"cell": {"a": 8.043, "b": 8.714, "c": 11.874, "alpha": 81.7, "beta": 80.69, "gamma": 78.82}, "sites": [["C", "2i", -0.0019, 0.1289, 0.223], ["C", "2i", 0.0012, 0.242, 0.4877], ["C", "2i", 0.0942, 0.4485, 0.3657], ["C", "2i", 0.1613, 0.1885, 0.5212], ["C", "2i", 0.1685, 0.1605, 0.1974], ["C", "2i", 0.2021, 0.2944, 0.124], ["C", "2i", 0.2594, 0.4048, 0.3935], ["C", "2i", 0.2926, 0.272, 0.4728], ["C", "2i", 0.3007, 0.056, 0.2452], ["C", "2i", 0.3687, 0.3194, 0.0998], ["C", "2i", 0.4597, 0.219, 0.5044], ["C", "2i", 0.4647, 0.0873, 0.2172], ["H", "2i", 0.1063, 0.817, 0.4776], ["H", "2i", 0.0626, 0.551, 0.3044], ["H", "2i", 0.102, 0.3769, 0.0866], ["H", "2i", 0.1491, 0.0342, 0.9822], ["H", "2i", 0.1648, 0.2285, 0.8241], ["H", "2i", 0.1841, 0.0858, 0.5835], ["H", "2i", 0.1948, 0.572, 0.9078], ["H", "2i", 0.2185, 0.5628, 0.626], ["H", "2i", 0.2778, 0.9509, 0.3013], ["H", "2i", 0.3312, 0.6888, 0.1865], ["H", "2i", 0.359, 0.4715, 0.355], ["H", "2i", 0.4065, 0.4193, 0.0436], ["H", "2i", 0.3844, 0.7596, 0.882], ["H", "2i", 0.4246, 0.9886, 0.7522], ["P", "2i", 0.1565, 0.7886, 0.0626], ["P", "2i", 0.3158, 0.4158, 0.7755], ["O", "2i", 0.0366, 0.1784, 0.9278], ["O", "2i", 0.1625, 0.5026, 0.8548], ["O", "2i", 0.2057, 0.7364, 0.1868], ["O", "2i", 0.2307, 0.9441, 0.0182], ["O", "2i", 0.2473, 0.6661, 0.9842], ["O", "2i", 0.2532, 0.2621, 0.7587], ["O", "2i", 0.3333, 0.5134, 0.6545], ["O", "2i", 0.4807, 0.3905, 0.8227], ["N", "2i", 0.0319, 0.6306, 0.5885], ["N", "2i", 0.1399, 0.8968, 0.7566], ["N", "2i", 0.4055, 0.8278, 0.4701], ["N", "2i", 0.4926, 0.2168, 0.1464]], "relaxed_in": "r²SCAN+rVV10", "starting_structure": "a measured one from the Crystallography Open Database"}, "values": {"filled_shells": {"C 2p": {"electrons_per_atom": 2.8, "centre_eV": -4.63, "lower_mark_eV": -9.9, "upper_mark_eV": -0.9}, "H 1s": {"electrons_per_atom": 0.6, "centre_eV": -6.0, "lower_mark_eV": -9.5, "upper_mark_eV": -3.0}, "P 3p": {"electrons_per_atom": 1.1, "centre_eV": -5.03, "lower_mark_eV": -7.6, "upper_mark_eV": -2.1}, "O 2p": {"electrons_per_atom": 5.0, "centre_eV": -2.64, "lower_mark_eV": -7.3, "upper_mark_eV": -0.2}, "N 2p": {"electrons_per_atom": 3.5, "centre_eV": -3.47, "lower_mark_eV": -8.7, "upper_mark_eV": -1.0}}, "shares_within_0.3_eV_of_the_valence_band_top_percent": {"O 2p": 78, "C 2p": 12, "N 2p": 7, "H 1s": 1, "the rest": 3}, "shares_within_0.3_eV_of_the_conduction_band_bottom_percent": {"C 2p": 64, "N 2p": 33, "O 2p": 1, "the rest": 3}, "shares_of_the_highest_filled_state_percent": {"O 2p": 91, "C 2p": 5, "N 2p": 2, "the rest": 1}, "shares_of_the_lowest_empty_state_percent": {"C 2p": 64, "N 2p": 33, "the rest": 3}}, "ground_state": {"method": "r²SCAN+rVV10", "program": "our DFT code", "energy_above_hull_meV_per_atom": 218, "magnetic_order": "none"}, "notes_on_the_results": {"notes": ["The remaining notes are on the crystal's structure and ground state.", "Its volume ends 5% smaller than in the measured structure from which it began. The calculation leaves out thermal and zero-point expansion."]}, "run_times": {"this_property": ["Our DFT code, r²SCAN+rVV10 single point with density of states (80 atoms, 36 k-points, 245-point k-mesh for the density of states): 6.2 min on 16 vCPUs (Intel Xeon)."]}}